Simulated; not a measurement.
{"formula": "Zn2SnSb3", "space_group": "Cc", "property": "orbital make-up of the electronic states", "method": {"name": "r²SCAN+rVV10, with Löwdin's projections of the states", "program": "our DFT code", "known_error": "In our tests on 61 crystals, our DFT code and VASP agreed within 0.05 eV on a centre and 1 point on a share nine times in ten, but another choice of orbitals often changes a share by 10 to 60% of itself, and typically moves a centre by 0.1 eV, or by 0.3 for an early metal's d and 0.7 for a metal's p."}, "notes": ["Our DFT code projects the states on free atoms' orbitals, made orthogonal by Löwdin's method, and our own script averages over energy, so counts and shares are approximate.", "A shell's centre is the mean energy of the middle 80% of its filled states, over all its element's atoms, and its marks are the means around their 10% and 90% points. Its count includes its share of the bonds, so a formally empty shell has one too.", "In our tests against measurement (in arXiv:1505.05245 and arXiv:2007.11150), r²SCAN put the d states of Zn and Cd 1.6 to 3.2 eV too high.", "Energies are from the Fermi level, and states are counted down to −17 eV. A shell may have gaps between its marks, so its centre is a mean and needn't be a level. Weight in a distant band can pull a mark far out, and the centre too.", "Densities of states are of both spins, and are converged to about 5%, except beside narrow peaks and in dips. Those at the Fermi level are averaged over about 0.1 eV, so beside a steep edge they take in its tail.", "The rest of the states lies in shells that aren't named, such as most elements' outer s, or in no orbital, as between the atoms. Most metals' empty p shells aren't projected on, so their neighbours' counts and shares take in part of that weight.", "These states are calculated without spin–orbit coupling, which would split Sb 5p and Sn 5p."], "structure": {"cell": {"a": 7.597, "b": 13.102, "c": 7.553, "beta": 109.27}, "sites": [["Zn", "4a", 0, 0.0818, 0], ["Zn", "4a", 0.0128, 0.2482, 0.501], ["Sn", "4a", 0.0131, 0.4129, 0.0094], ["Sb", "4a", 0.3669, 0.0931, 0.1136], ["Sb", "4a", 0.3751, 0.2613, 0.6353], ["Sb", "4a", 0.4042, 0.4156, 0.1346]], "relaxed_in": "r²SCAN+rVV10", "starting_structure": "a calculated one from the Alexandria database"}, "values": {"filled_shells": {"Zn 3d": {"electrons_per_atom": 10.0, "centre_eV": -6.95, "lower_mark_eV": -7.1, "upper_mark_eV": -6.7}, "Sn 5s": {"electrons_per_atom": 1.4, "centre_eV": -7.58, "lower_mark_eV": -10.6, "upper_mark_eV": -4.5}, "Sn 5p": {"electrons_per_atom": 2.4, "centre_eV": null, "lower_mark_eV": null, "upper_mark_eV": -1.0}, "Sb 5s": {"electrons_per_atom": 1.7, "centre_eV": -8.98, "lower_mark_eV": -10.4, "upper_mark_eV": -4.1}, "Sb 5p": {"electrons_per_atom": 3.9, "centre_eV": -2.19, "lower_mark_eV": -5.6, "upper_mark_eV": -0.5}}, "states_at_the_fermi_level_per_eV_per_atom": 0.39, "mean_states_per_eV_per_atom_in_ranges_from_the_fermi_level": {"−1.5 to 0 eV": 0.6, "−0.3 to 0 eV": 0.44, "0 to 0.3 eV": 0.31, "0 to 1.5 eV": 0.11}, "shares_at_the_fermi_level_percent": {"Sb 5p": 83, "Sn 5p": 5, "Zn 3d": 2, "Sb 5s": 2, "the rest": 8}, "states_at_the_fermi_level_per_eV_per_atom_of_its_element": {"Zn 3d": 0.027, "Sn 5s": 0.011, "Sn 5p": 0.13, "Sb 5s": 0.013, "Sb 5p": 0.64}}, "ground_state": {"method": "r²SCAN+rVV10", "program": "our DFT code", "energy_above_hull_meV_per_atom": 44, "magnetic_order": "none"}, "notes_on_the_results": {"notes": ["Part of Sn 5p lies far down, among the s bands, which pull its lower mark down to −9.4 eV, and can pull its centre too, which comes out at −3.37 eV, so neither is given as a value.", "Within 1.5 eV of the Fermi level the density of states, per eV and atom and averaged over about 0.1 eV, is highest (0.69) at −1.20 eV. Unaveraged, it is under 0.002, as in a gap or a very light band, from about +0.93 to +1.38 eV."]}, "run_times": {"this_property": ["Our DFT code, r²SCAN+rVV10 single point with density of states (12 atoms, 180 k-points, 1,089-point k-mesh for the density of states): 2.5 min on 16 vCPUs (AMD EPYC)."]}}